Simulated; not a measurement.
{"formula": "C12H16O2", "space_group": "P-1", "property": "electric field gradients and quadrupole couplings", "method": {"name": "r²SCAN+rVV10", "program": "dft", "known_error": "In our tests on 74 crystals, 83 quadrupole couplings of various elements lay typically 10% from the measured ones, and within 25% four times in five, though small ones can be far off."}, "notes": ["The gradients are for atoms at rest. Vzz is the tensor's principal value of largest size. A coupling is the size of eQVzz/h, for the isotope's tabulated quadrupole moment Q (Stone, IAEA, INDC(NDS)-0833, 2021). A site's number counts its element's sites in the structure's order.", "Our tests had no ²H. Where water or a CH₃, NH₃ or NH₄ group turns, a measured coupling is an average, and can be far smaller.", "The remaining notes are on the crystal's structure and ground state.", "In a crystal of molecules, the gap in r²SCAN+rVV10 was typically 35 to 45% narrower than by G₀W₀ in our tests."], "caution": "Some of these results are doubtful; see the notes after them.", "values": {"sites": {"C1": {"Vzz_1e21_V_per_m2": -0.79, "asymmetry": 0.93}, "C2": {"Vzz_1e21_V_per_m2": 0.67, "asymmetry": 0.67}, "C3": {"Vzz_1e21_V_per_m2": 0.43, "asymmetry": 0.51}, "C4": {"Vzz_1e21_V_per_m2": 0.33, "asymmetry": 0.91}, "C5": {"Vzz_1e21_V_per_m2": 5.57, "asymmetry": 0.11}, "C6": {"Vzz_1e21_V_per_m2": 0.96, "asymmetry": 0.8}, "C7": {"Vzz_1e21_V_per_m2": 0.4, "asymmetry": 0.28}, "C8": {"Vzz_1e21_V_per_m2": 5.44, "asymmetry": 0.07}, "C9": {"Vzz_1e21_V_per_m2": 0.44, "asymmetry": 0.37}, "C10": {"Vzz_1e21_V_per_m2": -0.92, "asymmetry": 0.8}, "C11": {"Vzz_1e21_V_per_m2": -0.48, "asymmetry": 0.97}, "C12": {"Vzz_1e21_V_per_m2": 0.61, "asymmetry": 0.79}, "H1": {"Vzz_1e21_V_per_m2": 2.84, "asymmetry": 0.02, "isotope": "2H", "quadrupole_coupling_size_MHz": 0.196, "highest_NQR_line_MHz": 0.148}, "H2": {"Vzz_1e21_V_per_m2": 2.75, "asymmetry": 0.04, "isotope": "2H", "quadrupole_coupling_size_MHz": 0.19, "highest_NQR_line_MHz": 0.144}, "H3": {"Vzz_1e21_V_per_m2": 2.75, "asymmetry": 0.01, "isotope": "2H", "quadrupole_coupling_size_MHz": 0.19, "highest_NQR_line_MHz": 0.143}, "H4": {"Vzz_1e21_V_per_m2": 2.78, "asymmetry": 0.02, "isotope": "2H", "quadrupole_coupling_size_MHz": 0.192, "highest_NQR_line_MHz": 0.145}, "H5": {"Vzz_1e21_V_per_m2": 2.65, "asymmetry": 0.03, "isotope": "2H", "quadrupole_coupling_size_MHz": 0.183, "highest_NQR_line_MHz": 0.138}, "H6": {"Vzz_1e21_V_per_m2": 2.75, "asymmetry": 0.03, "isotope": "2H", "quadrupole_coupling_size_MHz": 0.19, "highest_NQR_line_MHz": 0.144}, "H7": {"Vzz_1e21_V_per_m2": 2.66, "asymmetry": 0.01, "isotope": "2H", "quadrupole_coupling_size_MHz": 0.184, "highest_NQR_line_MHz": 0.138}, "H8": {"Vzz_1e21_V_per_m2": 2.78, "asymmetry": 0.02, "isotope": "2H", "quadrupole_coupling_size_MHz": 0.192, "highest_NQR_line_MHz": 0.145}, "H9": {"Vzz_1e21_V_per_m2": 2.83, "asymmetry": 0.02, "isotope": "2H", "quadrupole_coupling_size_MHz": 0.196, "highest_NQR_line_MHz": 0.148}, "H10": {"Vzz_1e21_V_per_m2": 2.76, "asymmetry": 0.03, "isotope": "2H", "quadrupole_coupling_size_MHz": 0.191, "highest_NQR_line_MHz": 0.145}, "H11": {"Vzz_1e21_V_per_m2": 2.7, "asymmetry": 0.01, "isotope": "2H", "quadrupole_coupling_size_MHz": 0.187, "highest_NQR_line_MHz": 0.141}, "H12": {"Vzz_1e21_V_per_m2": 2.74, "asymmetry": 0.02, "isotope": "2H", "quadrupole_coupling_size_MHz": 0.189, "highest_NQR_line_MHz": 0.143}, "H13": {"Vzz_1e21_V_per_m2": 2.78, "asymmetry": 0.03, "isotope": "2H", "quadrupole_coupling_size_MHz": 0.192, "highest_NQR_line_MHz": 0.146}, "H14": {"Vzz_1e21_V_per_m2": 2.81, "asymmetry": 0.03, "isotope": "2H", "quadrupole_coupling_size_MHz": 0.194, "highest_NQR_line_MHz": 0.147}, "H15": {"Vzz_1e21_V_per_m2": 2.79, "asymmetry": 0.02, "isotope": "2H", "quadrupole_coupling_size_MHz": 0.193, "highest_NQR_line_MHz": 0.146}, "H16": {"Vzz_1e21_V_per_m2": 2.68, "asymmetry": 0.04, "isotope": "2H", "quadrupole_coupling_size_MHz": 0.185, "highest_NQR_line_MHz": 0.141}, "O1": {"Vzz_1e21_V_per_m2": -17.3, "asymmetry": 0.27, "Vzz_axis": "at 90° to its shortest bond (to C)", "isotope": "17O", "quadrupole_coupling_size_MHz": 10.7, "highest_NQR_line_MHz": 3.16}, "O2": {"Vzz_1e21_V_per_m2": -17.5, "asymmetry": 0.3, "Vzz_axis": "at 89° to its shortest bond (to C)", "isotope": "17O", "quadrupole_coupling_size_MHz": 10.8, "highest_NQR_line_MHz": 3.19}}}, "structure": {"cell": {"a": 6.262, "b": 6.733, "c": 12.61, "alpha": 74.24, "beta": 77.62, "gamma": 68.33}, "sites": [["C", "2i", 0.0168, 0.2092, 0.0764], ["C", "2i", 0.0295, 0.7177, 0.6675], ["C", "2i", 0.0409, 0.5523, 0.7806], ["C", "2i", 0.0892, 0.8732, 0.7201], ["C", "2i", 0.1208, 0.9452, 0.2454], ["C", "2i", 0.1421, 0.6906, 0.8269], ["C", "2i", 0.1939, 0.1983, 0.3834], ["C", "2i", 0.1984, 0.3316, 0.7582], ["C", "2i", 0.2169, 0.0195, 0.1266], ["C", "2i", 0.2404, 0.599, 0.5909], ["C", "2i", 0.2721, 0.3566, 0.6343], ["C", "2i", 0.3909, 0.5831, 0.8503], ["H", "2i", 0.0742, 0.3289, 0.0108], ["H", "2i", 0.0815, 0.8537, 0.9603], ["H", "2i", 0.1234, 0.4605, 0.1721], ["H", "2i", 0.1894, 0.0707, 0.4584], ["H", "2i", 0.148, 0.3123, 0.6036], ["H", "2i", 0.2201, 0.3329, 0.406], ["H", "2i", 0.2115, 0.6567, 0.5038], ["H", "2i", 0.2256, 0.937, 0.6716], ["H", "2i", 0.2908, 0.8846, 0.0833], ["H", "2i", 0.3441, 0.1311, 0.3254], ["H", "2i", 0.3629, 0.0692, 0.1307], ["H", "2i", 0.3959, 0.629, 0.5987], ["H", "2i", 0.4029, 0.4534, 0.9256], ["H", "2i", 0.4454, 0.2449, 0.615], ["H", "2i", 0.4515, 0.7055, 0.8646], ["H", "2i", 0.5073, 0.5095, 0.7831], ["O", "2i", 0.202, 0.7685, 0.3058], ["O", "2i", 0.2514, 0.1619, 0.8272]], "relaxed_in": "r²SCAN+rVV10", "starting_structure": "a measured one from the Crystallography Open Database"}, "ground_state": {"method": "r²SCAN+rVV10", "program": "dft", "energy_above_hull_meV_per_atom": 152, "magnetic_order": "none"}, "notes_on_the_results": {"notes": ["By Löwdin's projections, O1's p orbital along the axis of Vzz holds 1.84 electrons, and the two across it 1.45 each on average; O2's p orbital along the axis of Vzz holds 1.85 electrons, and the two across it 1.44 each on average. These counts move charge from anions to cations, so they compare only between sites with like neighbours, and to about 0.03 electron. In our tests such counts followed large changes of a gradient, but not always those of about 10%.", "Where the asymmetry is near 1, Vzz's sign and axis say little.", "The remaining notes are on the crystal's structure and ground state.", "Its volume ends 6% smaller than in the measured structure from which it began. The calculation leaves out thermal and zero-point expansion."]}, "run_times": {"this_property": ["r²SCAN+rVV10 single point with electric field gradients (60 atoms, 90 k-points): 24 s on 16 vCPUs (AMD EPYC).", "r²SCAN+rVV10 single point (60 atoms, 90 k-points): 30 s on 16 vCPUs (AMD EPYC).", "Together these used 14 vCPU-minutes."]}}